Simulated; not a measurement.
{"formula": "Sr2YTaO6", "space_group": "I4/m", "property": "surface energy and band edges", "of": {"face": "(1 0 1)", "termination": "half a plane of Y, with O at 0.97 Å beneath it as cut"}, "method": {"name": "r²SCAN on a slab", "program": "dft"}, "notes": ["The cut leaves half of one plane on each side, and a face that ends in a whole plane can have very different values.", "The slab is bare and stoichiometric. A learned potential (PET-OMat) chose its cut and starting positions, from which r²SCAN relaxed it, with its middle held.", "The values leave out spin–orbit coupling.", "The remaining notes are on the crystal's structure and ground state.", "A real form can lie above another if it is made at high pressure or temperature. DFT can also misrank two forms, as r²SCAN puts rutile above anatase, and hcp Co above bcc.", "In a wide-gap oxide of Ti, V, Nb, Ta, Mo or W, the gap in r²SCAN is typically 0 to 15% below the measured edge of absorption, by our tests."], "caution": "Some of these results are doubtful; see the notes after them.", "structure": {"cell": {"a": 5.795, "c": 8.411}, "sites": [["Sr", "4d", 0, 0.5, 0.25], ["Y", "2a", 0, 0, 0], ["Ta", "2b", 0, 0, 0.5], ["O", "4e", 0, 0, 0.2633], ["O", "8h", 0.2029, 0.3278, 0]], "relaxed_in": "r²SCAN", "starting_structure": "a calculated one from the Materials Project", "slab": {"atoms": 60, "thickness_A": 14.3, "surface_cell": {"a": 5.87, "b": 10.08, "gamma": 90.9}}}, "values": {"surface_energy_J_per_m2": null, "ionisation_energy_eV": null, "electron_affinity_eV": null}, "ground_state": {"method": "r²SCAN", "program": "dft", "energy_above_hull_meV_per_atom": 16, "magnetic_order": "none"}, "notes_on_the_results": {"notes": ["More than 3.5 Å below the face, neighbouring atoms move 0.5 Å against each other as the slab relaxes, so it may no longer be a piece of this crystal. So its figures are unreliable, and none is given as a value.", "The cut breaks 13.5 Sr–O (2.61 to 2.90 Å) and 10.1 Y–O (2.21 to 2.23 Å) bonds per nm², besides 6.8 Sr–O (3.32 Å) contacts, for the two new faces together.", "The remaining notes are on the crystal's structure and ground state.", "The crystal lies 16 meV per atom above another structure of this formula, a measured one (COD 2100266) in space group P2_1/c."], "on_the_method": {"known_error": "None applies, since it gives no value."}}, "run_times": {"this_property": ["The learned potential PET-OMat, first guess at the structure, which DFT may not use (10 atoms): 8 s on 4 vCPUs (Intel Xeon).", "The learned potential PET-OMat, screening and relaxations of candidate slabs, 3 runs (at most 128 atoms): from 2.8 min (1 face) to 12 min (12 faces) on 16 vCPUs, summing to 18 min.", "r²SCAN single point, 5 runs (cell with vacuum): from 15 s (50 atoms, 16 k-points) to 30 s (60 atoms, 8 k-points) on 16 vCPUs (AMD EPYC), summing to 1.8 min.", "r²SCAN single point, 3 runs: from 18 s (20 atoms, 48 k-points) to 29 s (30 atoms, 9 k-points, cell with vacuum) on 4 vCPUs (AMD EPYC), summing to 68 s.", "r²SCAN single point, 4 runs: from 6 s (10 atoms, 96 k-points) to 28 s (30 atoms, 16 k-points, cell with vacuum) on 4 vCPUs (Intel Xeon), summing to 77 s.", "r²SCAN relaxation in a fixed cell, 2 runs (30 atoms, 9 k-points, cell with vacuum): 20 s (6 steps) and 46 s (7 steps) on 4 vCPUs (AMD EPYC).", "r²SCAN relaxation in a fixed cell, 3 runs (cell with vacuum): from 22 s (50 atoms, 9 k-points, 9 steps) to 34 s (60 atoms, 6 k-points, 7 steps) on 16 vCPUs (AMD EPYC), summing to 84 s.", "r²SCAN single point with band energies, 2 runs (50 atoms, 16 k-points, cell with vacuum): 42 s (bands at 20 k-points) and 51 s (bands at 24 k-points) on 16 vCPUs (AMD EPYC).", "r²SCAN single point with band energies (10 atoms, 4×4×4 k-mesh, bands at 1 k-point): 7 s on 4 vCPUs (AMD EPYC).", "HSE06 single point with band energies (10 atoms, 4×4×4 k-mesh, bands at 3 k-points): 14 s on 16 vCPUs (Intel Xeon).", "HSE06 single point, 2 runs (30 atoms, 9 k-points, cell with vacuum): 27 to 48 s each on 16 vCPUs (AMD EPYC).", "Together these used 6.7 vCPU-hours.", "These runs were for 3 cuts of its faces together."]}}